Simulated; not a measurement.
{"formula": "Fr2NbNiS4", "space_group": "Fddd", "property": "relaxed structure and formation energy", "method": {"name": "r²SCAN+rVV10", "program": "dft", "known_error": "On compounds with a large volume per atom in our tests, it missed measured formation enthalpies by 0.06 eV per atom and volumes by 1.7% on average."}, "notes": ["DFT took every step of the relaxation. No distortion of lower symmetry was looked for, except any that an order of spins or orbitals brings, so the crystal may be unstable against one.", "The values with spin–orbit coupling rest on a further run, with no atom moved and the spins started along c. All the others leave it out.", "The hull is built from a list of measured and predicted phases of these elements, in the same method. Most of those were relaxed by a learned potential and then loosely by DFT, which in a few left the potential's cell as it was.", "Our list of phases has no other structure of this formula, so none was compared.", "Nearly all the compounds of Fr from which the hull is built are copies of like elements' compounds, so a missing competing phase is likelier than usual.", "Francium has no stable isotope, so this crystal is radioactive.", "Its gap is called direct or indirect in the zone of the magnetic cell, which is twice as large as the crystal's primitive cell and folds its bands.", "r²SCAN's large moments can open a gap in a chalcogenide or pnictide of Fe, Co or Ni that is really a metal, as FeSe is, though a real gap may also be over twice as wide.", "r²SCAN+rVV10 can choose the wrong magnetic order, or give one to a crystal that really has none."], "values": {"formation_energy_eV_per_atom": -1.229, "energy_above_hull_meV_per_atom": 7, "band_gap_eV": 0.63, "gap_is_direct": false, "least_direct_gap_eV": 0.64, "density_g_per_cm3": 4.86, "volume_Å3_per_atom": 30.99, "magnetic_order": "antiferromagnetic", "kind_of_order_is_decided_in_this_method": true, "net_moment_μB_per_formula_unit": 0.0, "formation_energy_with_spin_orbit_eV_per_atom": -1.23, "band_gap_with_spin_orbit_eV": 0.61, "dimensions_of_bonding": 3, "is_polar": false, "nearest_neighbours_Å": {"Ni–S": 2.27, "Nb–S": 2.29, "Fr–S": 3.63}, "neighbours": {"Fr": "8 S at 3.63 to 3.88 Å", "Ni": "4 S at 2.27 Å and 2 Nb at 2.80 Å [NiS₄ tetrahedron, angles 105 to 113°]", "Nb": "4 S at 2.29 Å and 2 Ni at 2.80 Å [NbS₄ tetrahedron, angles 104 to 114°]", "S": "1 Ni at 2.27 Å, 1 Nb at 2.29 Å (Ni–S–Nb 75°) and 4 Fr at 3.63 to 3.88 Å"}, "lowest_mixture_of_other_formulas": [{"formula": "Fr3NbS4", "space_group": "Pnma", "share_of_atoms": 0.667, "formation_energy_eV_per_atom": -1.467, "structure_is_by_analogy": true}, {"formula": "Ni3S2", "space_group": "R32", "share_of_atoms": 0.139, "formation_energy_eV_per_atom": -0.445, "structure_is_from": "the Materials Project"}, {"formula": "NiNb3S6", "space_group": "P6_322", "share_of_atoms": 0.139, "formation_energy_eV_per_atom": -1.216, "structure_is_from": "the Materials Project"}, {"formula": "NiS", "space_group": "P6_3/mmc", "share_of_atoms": 0.056, "formation_energy_eV_per_atom": -0.506}], "energy_above_that_mixture_meV_per_atom": 7}, "structure": {"origin_choice": 2, "cell": {"a": 5.595, "b": 14.07, "c": 25.195}, "sites": [["Fr", "16g", 0.125, 0.125, 0.4486], ["Ni", "8a", 0.125, 0.125, 0.125], ["Nb", "8b", 0.125, 0.125, 0.625], ["S", "32h", 0.1221, 0.286, 0.3233]], "relaxed_in": "r²SCAN+rVV10", "before_relaxation": {"source": "a guess, made by putting other elements into another crystal's structure, with its cell estimated from like compounds, by learned potentials and a fit to DFT's volumes", "space_group": "Fddd", "origin_choice": 2, "cell": {"a": 5.589, "b": 14.293, "c": 25.539}, "sites": [["Fr", "16g", 0.125, 0.125, 0.4481], ["Ni", "8a", 0.125, 0.125, 0.125], ["Nb", "8b", 0.125, 0.125, 0.625], ["S", "32h", 0.1197, 0.2839, 0.3242]]}}, "notes_on_the_results": {"notes": ["Through its 4 S, Ni shares edges with 2 Nb. Through its 4 S, Nb shares edges with 2 Ni. That count leaves out Fr.", "The formation energy is relative to bcc Fr (a calculated form, as the solid has never been made), ferromagnetic fcc Ni, bcc Nb and orthorhombic S₈.", "The relaxed crystal is itself among the listed phases, one built by analogy with a form of Cs₂NbNiS₄."]}, "run_times": {"relaxation_and_ground_state": ["r²SCAN+rVV10 single point, 4 runs (16 atoms): from 43 s (30 k-points, light settings) to 2.6 min (20 k-points, spin-polarised) on 4 vCPUs (Intel Xeon), summing to 7.2 min.", "r²SCAN+rVV10 single point, 7 runs (spin-polarised): from 15 s (16 atoms, 40 k-points, light settings) to 1.9 min (32 atoms, 60 k-points) on 16 vCPUs, summing to 6.6 min.", "r²SCAN+rVV10 relaxation (16 atoms, 40 k-points, spin-polarised, 5 steps): 2.4 min on 16 vCPUs (Intel Xeon).", "r²SCAN+rVV10 single point with band energies, 3 runs (32 atoms, spin-polarised): from 2.6 min (60 k-points, bands at 47 k-points) to 9.2 min (60 k-points, bands at 69 k-points) on 16 vCPUs, summing to 18 min.", "r²SCAN+rVV10+SOC single point with band energies (32 atoms, 18 k-points, bands at 14 k-points): 17 min on 16 vCPUs (AMD EPYC).", "Together these used 12 vCPU-hours."]}}